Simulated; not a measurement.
{"material": "amorphous Ge₁₆Ag₁₃Te₇₁", "family": "selector and phase-change alloys", "design": {"base": "Te", "second": "Ge", "second_percent": 16, "third": "Ag", "third_percent": 13, "fourth": null, "fourth_percent": 0}, "nominal_atomic_percent": {"Ag": 13.0, "Ge": 16.0, "Te": 71.0}, "method": "One cell of this glass, which learned potentials quenched from the melt and DFT then relaxed. One cell's values scatter about the glass's. The melts were cooled under a load, which was chosen to bring six trial glasses near their measured densities. So fast a quench leaves more disorder than a real glass has, and the composition may really crystallise or unmix. VASP then calculated the cells in r²SCAN+rVV10 at one k-point, without spin. A cell counts as relaxed if no force is over 0.15 eV/Å. A learned potential proposes how the ions follow a strain or a field, and directions in which it slides are pinned. That can leave one cell's modulus a fifth too high. The moduli are Voigt's averages, an upper bound. Neighbours are counted within 0.4 Å of the sum of their covalent radii but not across four-membered rings, and their means are over the atoms. The mean bond length averages each kind of bond's median. The formation energy is from the elements' crystals and molecules, whose runs had their own cutoff and k-meshes, with no correction. The electrons' responses are plain r²SCAN's. The spectrum is of independent electrons on a finer mesh, with the empty bands raised by HSE06's shift. Tauc's line is fitted where α is 100,000 to 400,000 per cm. The index is at 1550 nm, from that spectrum alone. The index leaves out the defects' absorption, below the Tauc gap or under 0.25 eV in r²SCAN. A nearly gapless cell's index can be a fifth from the others'.", "check_against_measurements": {"summary": "Against measurements on chalcogenide films and glasses, this method's mean error, and its root-mean-square error in a change, were: density 3% low and 4% (32 cases, and 1 with no value); Young's modulus 14% low and 20% (32 cases); index 7% high and 11% (18 cases); dielectric constant κ 4% high and 24% (8 cases, and 2 with no value); Tauc gap 22% low and 29% (27 cases). Over amorphous materials of all sorts, they were 1% high and 2% for 50 bond lengths, and 1% high and 13% for 53 coordination numbers. Between like materials the Tauc gap did no better than predicting no change. There were too few cases to judge dielectric constant κ. No formation energy or thermal conductivity was compared.", "properties": {"density": {"bar": "met", "least_change_taken_as_resolved": "10%"}, "Young's modulus": {"bar": "missed, with an error in a change of 20%, against a bar of 13% and 44% for predicting no change", "least_change_taken_as_resolved": "22%"}, "refractive index": {"bar": "missed, with an error in a change of 11%, against a bar of 3.5% and 22% for predicting no change", "least_change_taken_as_resolved": "13%"}, "mean bond length": {"bar": "missed, with an error in a change of 2.7% among films, against a bar of 2% and 22% for predicting no change", "least_change_taken_as_resolved": "4%"}, "mean coordination number": {"bar": "missed, with an error in a change of 13% (15% among films), against a bar of 10% and 69% for predicting no change", "least_change_taken_as_resolved": "17%"}}, "failed": {"Tauc gap, between like materials": "an error in a change of 29%, against a bar of 9% and 24% for predicting no change"}}, "doubts": ["Its gap in r²SCAN is under 0.25 eV on the spectrum's finer mesh, and defect levels often inflate such a cell's ε∞, which here is 22.7."], "atoms_in_the_cell": {"Ag": 12, "Ge": 16, "Te": 69}, "density_g_per_cm3": 6.025, "youngs_modulus_gpa": 28.391, "mean_coordination": 3.216, "mean_bond_length_angstrom": 2.79, "formation_energy_ev_per_atom": 0.051, "refractive_index": 5.366, "tauc_gap_ev": 0.431, "bulk_modulus_gpa": 22.501, "shear_modulus_gpa": 11.007, "electronic_dielectric_constant": 22.716, "hse06_gap_between_levels_at_gamma_ev": 0.663, "failures": [], "structure_from_the_learned_potential": {"cubic_cell_side_angstrom": 14.351, "positions_angstrom": {"Ag": [[6.59, 7.648, 0.572], [3.48, 2.726, 4.339], [13.08, 2.624, 8.967], [11.304, 8.884, 1.006], [13.703, 14.032, 14.341], [8.942, 1.636, 2.549], [12.127, 9.323, 7.119], [13.555, 1.152, 3.699], [9.395, 10.449, 2.458], [5.29, 3.835, 10.564], [10.538, 10.881, 9.176], [11.212, 2.869, 3.769]], "Ge": [[6.051, 8.549, 6.799], [14.325, 11.691, 9.003], [12.939, 4.851, 3.492], [11.375, 6.92, 11.074], [0.874, 7.678, 1.874], [12.218, 6.602, 6.598], [10.543, 1.93, 9.22], [5.618, 13.09, 11.968], [3.441, 1.243, 13.138], [2.552, 12.901, 1.77], [9.146, 6.516, 3.407], [9.011, 11.411, 13.066], [14.149, 14.232, 6.899], [3.658, 8.607, 3.825], [3.975, 7.844, 9.663], [9.942, 12.561, 5.066]], "Te": [[13.857, 8.79, 14.26], [9.839, 8.302, 8.449], [5.367, 3.952, 13.954], [0.125, 11.773, 1.337], [8.304, 5.455, 5.656], [10.419, 1.096, 11.821], [6.676, 12.057, 14.214], [7.551, 0.866, 0.047], [2.446, 6.441, 8.113], [2.383, 12.149, 4.378], [11.975, 3.63, 0.435], [10.831, 11.69, 0.466], [5.683, 3.229, 7.889], [3.058, 13.063, 12.322], [1.03, 8.869, 4.228], [1.792, 1.174, 2.599], [0.47, 9.651, 7.565], [5.157, 10.755, 3.796], [6.315, 2.206, 3.824], [3.469, 7.78, 1.242], [0.127, 5.484, 5.573], [3.563, 10.45, 9.567], [13.212, 6.228, 13.042], [1.13, 1.844, 14.329], [3.131, 10.346, 0.053], [13.984, 12.827, 4.676], [8.552, 9.139, 6.073], [9.198, 5.063, 11.931], [9.07, 12.746, 10.828], [6.223, 5.917, 12.105], [2.755, 2.771, 11.096], [0.639, 5.044, 1.613], [8.701, 9.055, 12.012], [6.475, 7.476, 9.11], [12.06, 9.682, 11.324], [4.778, 6.75, 5.338], [11.687, 7.272, 3.426], [11.42, 10.527, 4.537], [11.004, 0.518, 5.654], [1.748, 13.673, 8.699], [14.075, 2.513, 6.356], [7.51, 8.582, 3.033], [12.544, 3.045, 12.05], [6.331, 11.576, 9.992], [11.622, 1.081, 1.576], [5.565, 9.593, 13.172], [5.04, 1.282, 1.277], [0.153, 11.1, 11.549], [12.586, 13.427, 11.894], [4.436, 10.611, 6.77], [12.198, 13.054, 8.329], [12.752, 5.492, 9.125], [8.83, 3.951, 9.395], [9.331, 7.35, 14.134], [3.401, 7.057, 12.052], [0.271, 1.008, 10.734], [6.57, 1.171, 11.557], [0.866, 6.22, 10.463], [10.737, 4.254, 6.172], [3.099, 5.075, 3.038], [6.086, 13.948, 4.84], [3.151, 0.371, 5.83], [6.157, 5.071, 2.007], [8.714, 0.637, 7.581], [9.033, 4.533, 1.632], [8.409, 11.919, 7.086], [5.902, 0.541, 8.73], [2.963, 3.025, 7.128], [8.301, 13.132, 3.112]]}}, "structure_relaxed_by_dft": {"cubic_cell_side_angstrom": 14.586, "positions_angstrom": {"Ag": [[6.632, 7.907, 0.644], [3.65, 2.856, 4.369], [13.118, 3.12, 8.726], [11.388, 9.13, 0.88], [0.068, 13.552, 13.822], [9.016, 1.915, 2.457], [12.14, 9.619, 6.938], [13.76, 1.177, 3.964], [9.495, 10.615, 2.455], [4.996, 3.693, 10.776], [10.65, 11.68, 8.891], [11.347, 2.675, 4.22]], "Ge": [[6.109, 8.782, 7.023], [0.202, 11.634, 8.965], [13.104, 4.687, 3.281], [11.788, 6.708, 11.473], [0.868, 7.723, 1.856], [12.248, 6.919, 6.144], [10.846, 2.03, 9.412], [5.637, 13.359, 12.222], [3.157, 1.165, 13.662], [2.642, 13.132, 2.172], [9.243, 6.693, 3.353], [9.098, 11.712, 13.311], [0.845, 0.333, 7.141], [3.554, 8.756, 3.99], [4.056, 7.909, 9.78], [10.205, 12.765, 5.176]], "Te": [[13.989, 8.714, 14.482], [10.15, 8.944, 8.741], [5.326, 3.897, 14.29], [0.489, 11.718, 1.183], [8.464, 5.706, 5.672], [10.944, 0.946, 11.94], [6.679, 12.198, 14.458], [7.47, 0.783, 0.218], [2.522, 6.517, 8.141], [2.256, 12.3, 4.704], [12.063, 3.714, 0.542], [10.962, 11.942, 0.462], [5.706, 3.238, 8.172], [3.03, 13.329, 12.508], [0.845, 8.977, 4.266], [1.722, 1.11, 2.771], [0.251, 9.569, 7.467], [5.0, 10.926, 4.066], [6.48, 2.334, 3.874], [3.516, 8.071, 1.34], [0.05, 5.763, 5.453], [3.684, 10.507, 9.92], [13.578, 6.086, 13.35], [0.722, 1.477, 0.154], [3.097, 10.564, 14.584], [14.214, 13.284, 5.373], [8.679, 9.322, 6.304], [9.523, 5.385, 11.963], [9.145, 12.998, 11.028], [5.941, 5.844, 12.284], [2.501, 3.049, 11.814], [0.794, 5.047, 1.552], [8.841, 9.292, 12.272], [6.588, 7.53, 9.271], [11.759, 9.389, 11.556], [4.795, 6.967, 5.53], [11.833, 7.228, 3.269], [11.642, 10.789, 4.403], [11.355, 0.372, 6.123], [2.258, 13.177, 8.66], [14.425, 2.971, 6.259], [7.605, 8.766, 3.099], [13.158, 2.687, 12.327], [6.521, 11.865, 10.245], [11.688, 1.26, 1.852], [5.688, 9.713, 13.338], [4.926, 1.359, 1.426], [0.08, 10.668, 11.383], [12.848, 12.951, 11.881], [4.385, 10.781, 7.104], [12.78, 13.399, 9.002], [12.893, 5.94, 9.141], [9.013, 3.946, 9.646], [9.402, 7.506, 14.375], [3.412, 7.071, 12.212], [0.52, 1.718, 10.333], [6.626, 1.197, 11.824], [0.878, 6.159, 10.422], [10.885, 4.483, 6.245], [3.0, 5.244, 3.239], [6.51, 14.264, 4.782], [3.268, 0.536, 5.93], [6.265, 5.245, 1.923], [9.034, 0.736, 7.777], [9.111, 4.736, 1.543], [8.477, 12.128, 7.071], [5.987, 0.555, 8.991], [3.02, 3.229, 7.187], [8.64, 13.403, 3.156]]}}, "run_times": ["melt and quench on the learned potential PET-MAD-S 1.6 (with VASP's single points, to correct its pressure), 6 runs (97 to 103 atoms): 4,667 to 5,150 s each on 4 vCPUs (AMD EPYC).", "r²SCAN+rVV10 relaxation in VASP, 6 runs (97 to 103 atoms): 595 to 1,476 s each on 16 vCPUs (AMD EPYC, Intel Xeon).", "r²SCAN response to a field in VASP, with no result, 3 runs: 94 to 268 s each on 16 vCPUs (Intel Xeon).", "r²SCAN+rVV10 elastic constants in VASP, 6 runs (97 to 103 atoms): 721 to 2,863 s each on 16 vCPUs (AMD EPYC, Intel Xeon).", "HSE06 levels in VASP, 4 runs (97 to 103 atoms): 231 to 299 s each on 16 vCPUs (AMD EPYC, Intel Xeon).", "r²SCAN optical spectrum in VASP, 4 runs (97 to 103 atoms): 450 to 691 s each on 16 vCPUs (AMD EPYC, Intel Xeon).", "r²SCAN response to a field in VASP (97 atoms): 4,845 s on 16 vCPUs (AMD EPYC).", "r²SCAN+rVV10 force constants in VASP (97 atoms): 442 s on 16 vCPUs (Intel Xeon)."]}